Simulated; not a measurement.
{"formula": "CoIrZnGe", "space_group": "F-43m", "property": "orbital make-up of the electronic states", "method": {"name": "r²SCAN, with Löwdin's projections of the states", "program": "our DFT code", "known_error": "In our tests on 61 crystals, our DFT code and VASP agreed within 0.05 eV on a centre and 1 point on a share nine times in ten, but another choice of orbitals often changes a share by 10 to 60% of itself, and typically moves a centre by 0.1 eV, or by 0.3 for an early metal's d and 0.7 for a metal's p."}, "notes": ["Our DFT code projects the states on free atoms' orbitals, made orthogonal by Löwdin's method, and our own script averages over energy, so counts and shares are approximate.", "A shell's centre is the mean energy of the middle 80% of its filled states, over all its element's atoms, and its marks are the means around their 10% and 90% points. Its count includes its share of the bonds, so a formally empty shell has one too.", "In our tests against measurement (in arXiv:1505.05245 and arXiv:2007.11150), r²SCAN put the d states of Zn and Cd 1.6 to 3.2 eV too high.", "Energies are from the Fermi level, and states are counted down to −12 eV, or −17 for Zn 3d, Ge 4s and Ge 4p. A shell may have gaps between its marks, so its centre is a mean and needn't be a level. Weight in a distant band can pull a mark far out, and the centre too.", "Densities of states are of both spins, and are converged to about 5%, except beside narrow peaks and in dips. Those at the Fermi level are averaged over about 0.1 eV, so beside a steep edge they take in its tail.", "The rest of the states lies in shells that aren't named, such as most elements' outer s, or in no orbital, as between the atoms. Most metals' empty p shells aren't projected on, so their neighbours' counts and shares take in part of that weight.", "These states are calculated without spin–orbit coupling, which would split Ir 5d.", "The remaining notes are on the crystal's structure and ground state.", "r²SCAN puts the magnetic metals Cr, Fe and Co too low in energy beside many of their compounds, so one that has been made can seem unstable, most of all where that element is among its competing phases.", "r²SCAN can give a metal moments that are too large, or that the real one lacks, and can choose the wrong order."], "structure": {"cell": {"a": 5.92}, "sites": [["Co", "4a", 0, 0, 0], ["Ir", "4b", 0.5, 0.5, 0.5], ["Zn", "4c", 0.25, 0.25, 0.25], ["Ge", "4d", 0.75, 0.75, 0.75]], "relaxed_in": "r²SCAN", "starting_structure": "a calculated one from the Open Quantum Materials Database"}, "values": {"filled_shells": {"Co 3d": {"electrons_per_atom": 8.0, "centre_eV": -1.93, "lower_mark_eV": -4.2, "upper_mark_eV": -0.7}, "Ir 5d": {"electrons_per_atom": 8.3, "centre_eV": -3.3, "lower_mark_eV": -6.4, "upper_mark_eV": -1.2}, "Zn 3d": {"electrons_per_atom": 10.0, "centre_eV": -7.7, "lower_mark_eV": -8.1, "upper_mark_eV": -6.6}, "Ge 4s": {"electrons_per_atom": 1.4, "centre_eV": -10.29, "lower_mark_eV": -11.9, "upper_mark_eV": -5.2}, "Ge 4p": {"electrons_per_atom": 3.2, "centre_eV": -5.11, "lower_mark_eV": -8.1, "upper_mark_eV": -1.6}}, "states_at_the_fermi_level_per_eV_per_atom": 0.28, "mean_states_per_eV_per_atom_in_ranges_from_the_fermi_level": {"−1.5 to 0 eV": 0.86, "−0.3 to 0 eV": 0.3, "0 to 0.3 eV": 0.28, "0 to 1.5 eV": 0.41}, "shares_at_the_fermi_level_percent": {"Co 3d": 32, "Ir 5d": 27, "Ge 4p": 16, "Ge 4s": 5, "Zn 3d": 1, "the rest": 18}, "states_at_the_fermi_level_per_eV_per_atom_of_its_element": {"Co 3d": 0.37, "Ir 5d": 0.31, "Zn 3d": 0.014, "Ge 4s": 0.057, "Ge 4p": 0.19}}, "ground_state": {"method": "r²SCAN", "program": "our DFT code", "energy_above_hull_meV_per_atom": 96, "magnetic_order": "antiferromagnetic"}, "notes_on_the_results": {"notes": ["Within 1.5 eV of the Fermi level the density of states, per eV and atom and averaged over about 0.1 eV, is highest (1.33) at −0.85 eV. Within 1.5 eV of the Fermi level it is lowest (0.22) at +0.70 eV."]}, "run_times": {"this_property": ["Our DFT code, r²SCAN single point with density of states (8 atoms, 486 k-points, 2,816-point k-mesh for the density of states, spin-polarised): 46 s on 16 vCPUs (AMD EPYC)."]}}